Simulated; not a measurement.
{"material": "amorphous Fe₆₉Ta₁₆C₁₀B₅", "nominal_atomic_percent": {"B": 5.0, "C": 10.0, "Fe": 69.0, "Ta": 16.0}, "how_its_cells_were_made": "The learned potential PET-OMat-S 1.0 cooled 4 melts of about 100 atoms (starting temperature 3700 to 4100 K) at 100 to 110 K/ps, with its pressure corrected to DFT's, to 45% of their starting temperature, and then to 300 K in a few ps. VASP, in r²SCAN at one k-point, with collinear spin from a ferromagnetic start, then relaxed each glass's atoms and volume at 0 K. So fast a quench leaves more disorder than a real glass has, and the composition may really crystallise or unmix.", "cell": "Number 4 of 4. One cell's values scatter about the glass's.", "atoms_in_the_cell": {"B": 5, "C": 10, "Fe": 71, "Ta": 17}, "structure": {"method": "A learned potential's quench, relaxed in r²SCAN by VASP.", "cubic_cell_side_angstrom": 10.704, "positions_angstrom": {"B": [[0.0, 8.6, 2.08], [6.08, 0.7, 3.43], [10.35, 0.45, 3.93], [5.8, 2.73, 1.3], [3.75, 0.23, 6.39]], "C": [[4.14, 10.0, 1.09], [6.66, 9.48, 5.82], [7.58, 6.25, 4.15], [9.06, 7.16, 7.23], [8.1, 6.36, 1.39], [9.38, 0.65, 6.79], [8.87, 9.91, 9.41], [2.7, 3.09, 5.8], [9.93, 3.95, 0.44], [3.39, 8.26, 3.53]], "Fe": [[3.68, 4.15, 4.27], [1.25, 3.82, 6.95], [9.41, 2.13, 1.17], [5.71, 8.72, 0.91], [5.73, 5.65, 4.71], [0.51, 4.39, 9.61], [6.47, 6.51, 0.13], [1.25, 3.41, 4.38], [3.7, 7.62, 7.81], [5.85, 7.15, 6.67], [10.19, 7.45, 5.69], [9.75, 9.02, 3.91], [9.54, 10.58, 2.12], [7.68, 8.16, 4.62], [8.19, 6.05, 5.88], [7.81, 8.41, 9.95], [3.86, 9.73, 9.92], [4.65, 1.99, 2.88], [3.02, 9.35, 5.2], [1.41, 5.77, 5.6], [10.48, 7.59, 8.45], [5.58, 0.55, 1.2], [7.04, 2.13, 10.5], [7.25, 4.6, 9.38], [5.08, 9.49, 7.21], [7.89, 4.36, 3.98], [1.38, 7.76, 3.83], [6.17, 10.64, 9.37], [1.95, 0.63, 9.46], [7.59, 6.66, 8.39], [5.29, 0.03, 5.07], [6.63, 4.75, 6.96], [10.63, 1.84, 5.49], [9.31, 2.44, 3.64], [9.05, 3.13, 9.62], [1.58, 7.83, 6.74], [8.44, 8.28, 1.62], [0.75, 1.64, 2.65], [3.8, 7.06, 10.48], [8.28, 0.92, 8.58], [3.49, 6.88, 5.14], [1.67, 5.43, 3.14], [10.07, 8.82, 10.67], [4.28, 10.04, 3.05], [1.12, 10.12, 0.71], [5.3, 8.27, 4.29], [6.63, 6.58, 2.61], [2.51, 9.83, 7.64], [6.55, 0.74, 6.94], [5.02, 5.65, 8.83], [4.14, 0.88, 8.35], [5.14, 4.41, 0.23], [2.09, 1.41, 6.94], [0.01, 9.94, 8.42], [1.83, 8.48, 9.53], [2.75, 4.8, 0.18], [10.06, 4.58, 5.04], [10.66, 4.12, 2.27], [7.39, 1.7, 2.37], [2.88, 8.66, 1.57], [6.95, 9.65, 2.83], [2.8, 3.4, 2.2], [1.33, 10.06, 3.19], [5.59, 4.21, 2.75], [4.14, 2.12, 10.6], [4.37, 2.22, 6.35], [2.85, 3.18, 8.78], [5.69, 8.13, 9.07], [10.05, 0.64, 10.27], [7.86, 10.54, 0.45], [2.89, 0.78, 1.58]], "Ta": [[9.4, 6.02, 10.51], [0.37, 10.08, 5.85], [9.55, 6.46, 3.11], [8.2, 9.17, 7.33], [3.96, 4.79, 6.67], [2.75, 1.29, 4.41], [7.83, 4.24, 1.38], [8.47, 2.79, 6.54], [8.18, 0.3, 4.83], [5.81, 2.78, 8.37], [2.01, 5.96, 8.63], [0.04, 2.0, 8.16], [3.98, 6.4, 2.45], [6.24, 2.68, 4.86], [1.16, 6.89, 0.88], [9.78, 5.09, 7.7], [1.17, 2.52, 0.26]]}}, "density": {"method": "The volume that VASP's r²SCAN gave after the learned potential's quench.", "known_error": "Against 31 measured amorphous metals it was 3% high on average, and its root-mean-square error in a change was 9%.", "g_per_cm3": 9.77}}